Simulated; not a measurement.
{"property": "hyperfine couplings of a paramagnetic defect, as ESR and ENDOR would see them", "host": "4H-SiC", "formula": "SiC", "defect": "Be on a site of Si next to vanadium (V, which isn't a vacancy) on a site of Si", "symbol": "Be_Si–V_Si", "charge": -2, "spin_S": "1/2", "lies_on": "the hexagonal site of Si and the quasi-cubic site of Si", "method": "Every coupling is calculated by DFT, and not measured, in the plane-wave PAW program VASP 6.6.1 (a patched build), with the tensors as in Szász, Hornos, Marsman and Gali (Phys. Rev. B 88, 075202). Each is under its method's name: the screened hybrid HSE06; DD-PBE0, an unscreened hybrid with a share of 1/ε∞ = 0.151 of exact exchange (with ε∞ from r²SCAN in our DFT code); the meta-GGA r²SCAN; or the GGA PBEsol. With less exact exchange a trapped carrier tends to spread further. The cell has 160 sites, on r²SCAN's lattice from our DFT code, with the Γ point alone, a cutoff of 400 eV and the PAW files Be_sv, C, Si_GW and V_pv. The starting structure and the spin came from an earlier search over sites, shapes and spins, in r²SCAN and HSE06 in our DFT code. HSE06 relaxed it at that spin, aiming at forces under 0.05 eV/Å. Each method was then made self-consistent at that one structure and spin, from HSE06's orbitals. To show the one k-point's error, which is probably smaller in the hybrids, PBEsol was also run on a 2×2×2 Monkhorst–Pack mesh. The contact term includes VASP's perturbative term for the core's polarisation at C and V, which VASP finds with a GGA's potential in every method. It leaves out the frozen core's polarisation at Si. The calculation is scalar-relativistic, with no spin–orbit coupling, and so has no g shift and no orbital term. It has no vibrations either. Nuclear spins, moments and abundances are from EasySpin's table, after Stone (IAEA INDC(NDS)-0658 and 0650). For V the quadrupole moment is from Stone's later table (INDC(NDS)-0833).", "lab_check": "For transition-metal guests' own nuclei, the method missed its check against 28 measured couplings: HSE06's median error in a coupling's size was 39%, with 8 within 30%. DD-PBE0's was 39%, r²SCAN's 51% and PBEsol's 48%. Even the 16 d³ and d⁵ ions of V to Fe, which have little orbital moment, were all too small in size in HSE06, by 30 to 57%. The 5 d⁷ and d⁸ ions of Co, Ni and Cu, whose orbital term is left out, were all too large, by 15 to 216%. For nuclei other than transition-metal guests' own, the method passed its check against 73 measured couplings of 45 centres: HSE06's median error in a coupling's size was 7%, with 65 within 30%. DD-PBE0's was 7%, r²SCAN's 10% and PBEsol's 19%. HSE06's median error in 16 measured quadrupole couplings' sizes was 8%, and 58 of 71 centres had the point group of their source's model. Signs weren't checked, and many of the measured values were read from abstracts or from others' tables. Another 8 measured centres have no finished calculation.", "known_error": "In tests in HSE06 on a few centres, the largest coupling of the atom with the most spin changed by up to 7% in a cell twice as large (5 centres, in SiC, AlN, Si₃N₄ and HfO₂), by up to 3% with a higher cutoff and finer grids (9 centres), and by under 1% when relaxed further (10). In the first two of those tests, weaker couplings changed by up to 11% and 6%. All of those were at the Γ point. For five more centres in smaller cells of InGaZnO₄, In₂O₃ and ZnO, three of them at a mean-value point, the higher cutoff and finer grids changed none by over 4%. In narrower gaps the spin reaches further, and the errors are larger: for Se⁺ in Si, in PBEsol, 512 sites on a mesh changed the nearest Si's coupling by about 20%, and a weaker one by over a factor of two. Each PAW file was tested on a few small radicals or free ions, against all-electron X2C in PySCF in the same functional, with the coupling's operator by our own code. Each isotope below has VASP's error in a for the worst test with s-like spin, and for the worst with pure p or d spin, whose a comes from polarisation alone, where there was such a test. Those errors are percentages of the all-electron HSE06 value, and a positive one lies on the side away from zero. With p or d spin, much of r²SCAN's and PBEsol's difference from HSE06 in a is this error in the core's treatment, so b and the atoms' spins compare the functionals more fairly. The field gradients weren't tested in that way. Quadrupole couplings of B, Zn, Ga, Ge and In may be somewhat off. Searching 61 defects again, with three times the random moves, found a lower state at 7 of their 183 stable charges (4%).", "definitions": "Couplings are for H = S·A·I, with the state's whole spin S, and include the sign of the isotope's magnetic moment. The isotropic part a is the contact term. The axial part b is half of the dipolar principal value of largest size, so an axial tensor has a + 2b along its axis and a − b across it. At g = 2, 28.0 MHz splits a line by 1 mT. Vzz is the electric field gradient's principal value of largest size, and η is |Vxx − Vyy|/|Vzz|. In the methods other than HSE06, b and Vzz are from the principal values whose axes lie nearest to HSE06's. An atom's spin is the net spin, in electrons, of all the space that is nearer to it than to any other atom, so a vacancy's is shared among its neighbours. The parts by angular momentum are those within its PAW sphere, which misses much of a diffuse orbital and can take in some of a neighbour's. Places are in Å from the defect's middle. They and the axes are in the Cartesian frame of the primitive cell below. A small v is a vacancy.", "notes": ["Spin lies in the d shell of V. Except in high-spin d⁵ and octahedral d³, the missing orbital term can change its couplings by up to a factor of three, or even their sign.", "The quadrupole coupling of Be may be somewhat too large, through its PAW file.", "In r²SCAN the a of Be is a little rough. "], "structure_in_HSE06": {"in_words": "One V lies on a 4-fold site of Si, with 4 C at 1.85 to 2.09 Å. One Be lies on a 4-fold site of Si, with 4 C at 1.88 to 1.96 Å. Those two atoms are 2.90 Å apart.", "atoms_as_element_x_y_z_spin": ["V 0.74 -0.43 1.17 1.05", "Be -0.74 0.43 -1.17 -0.01", "C -0.83 0.48 0.79 -0.07", "C -0.73 2.21 -1.77 0.00", "C -2.28 -0.47 -1.77 0.00", "C 0.83 -0.48 -1.74 0.00", "C 0.80 -2.36 0.70 -0.01", "C 2.45 0.49 0.70 -0.01", "C 0.79 -0.45 3.26 0.00"]}, "spin_on_all_atoms_by_element": {"HSE06": {"Be": -0.01, "C": -0.1, "Si": 0.05, "V": 1.05}, "DD-PBE0": {"Be": -0.01, "C": -0.06, "Si": 0.06, "V": 1.01}, "r²SCAN": {"Be": -0.01, "C": -0.07, "Si": 0.07, "V": 1.01}, "PBEsol": {"Be": 0.0, "C": -0.01, "Si": 0.1, "V": 0.92}, "PBEsol on the mesh": {"Be": 0.0, "C": -0.01, "Si": 0.09, "V": 0.92}}, "isotopes": {"⁵¹V": {"I": "7/2", "γ/2π_MHz/T": 11.213, "Q_barn": -0.052, "natural_abundance_percent": 99.75, "tests_on_radicals": {"with pure d spin": {"all_electron_a_in_HSE06_MHz": -278, "VASP's_error_percent": {"HSE06": 1, "PBEsol": 5}}}}, "⁹Be": {"I": "3/2", "γ/2π_MHz/T": -5.983, "Q_barn": 0.0529, "natural_abundance_percent": 100.0, "tests_on_radicals": {"with s-like spin": {"all_electron_a_in_HSE06_MHz": -180, "VASP's_error_percent": {"HSE06": 0, "r²SCAN": -8, "PBEsol": 1}}, "VASP's_error_in_b_in_HSE06_percent": -4}}, "¹³C": {"I": "1/2", "γ/2π_MHz/T": 10.708, "natural_abundance_percent": 1.07, "tests_on_radicals": {"with s-like spin": {"all_electron_a_in_HSE06_MHz": 288, "VASP's_error_percent": {"HSE06": 1, "r²SCAN": 9, "PBEsol": 5}}, "with pure p spin": {"all_electron_a_in_HSE06_MHz": 83.2, "VASP's_error_percent": {"HSE06": 5, "r²SCAN": 40, "PBEsol": 19}}, "VASP's_error_in_b_in_HSE06_percent": 3}}, "²⁹Si": {"I": "1/2", "γ/2π_MHz/T": -8.465, "natural_abundance_percent": 4.6832, "tests_on_radicals": {"with s-like spin": {"all_electron_a_in_HSE06_MHz": -416, "VASP's_error_percent": {"HSE06": 1, "r²SCAN": -5, "PBEsol": 2}}, "with pure p spin": {"all_electron_a_in_HSE06_MHz": -145, "VASP's_error_percent": {"HSE06": 3, "r²SCAN": -15, "PBEsol": 8}}, "VASP's_error_in_b_in_HSE06_percent": -1}}}, "about_the_shells": "No symmetry was imposed on the runs. The approximate point group has those of the crystal's operations that keep the nearby atoms within 0.07 Å (0.2 Å in a flexible network, if its bonds match), and the main spins and their couplings within 15%, in HSE06 or on a mesh if one was run. Spins and tensors are averaged over it, since the supercell and its k-point often have less symmetry than the defect. Where they split like nuclei by more than that, the group found is too low. A shell is the nuclei of one element that lie about as far from the defect's middle and whose principal values match within about 5% of the largest, by symmetry or by chance. Its values are their mean, and its place, neighbours and axis are those of one of them. Only the defect's own atoms, those with the most spin and the most strongly coupled are given, and none that lies nearly as close to the defect's image in the next cell. The values are for one frozen structure, whose spin can be gathered on fewer atoms than ESR finds. A real centre that hops or tunnels between like distortions shows their average, and one on another of the host's sites may differ.", "approximate_point_group": "Cs", "shells": [{"nucleus": "⁵¹V", "count": 1, "role": "the defect's own and the one with the most spin in HSE06", "place_Å": "0.74 -0.43 1.17", "neighbours": "4 C at 1.85 to 2.09 Å", "spin_on_each_atom": {"HSE06": 1.049, "DD-PBE0": 1.006, "r²SCAN": 1.006, "PBEsol": 0.915, "PBEsol on the mesh": 0.919}, "spin_in_its_sphere_in_HSE06": {"s": 0.009, "p": 0.001, "d": 1.015}, "isotropic_a_MHz": {"HSE06": -88.4, "DD-PBE0": -81.6, "PBEsol": -71.3, "PBEsol on the mesh": -72.0}, "core's_part_of_a_in_HSE06_MHz": -258, "axial_b_MHz": {"HSE06": -93.6, "DD-PBE0": -90.1, "r²SCAN": -81.6, "PBEsol": -80.8, "PBEsol on the mesh": -81.2}, "principal_values_in_HSE06_MHz": [-276, 7.66, 2.59], "axis_of_b_in_HSE06": "0.83 -0.48 -0.28", "quadrupole_coupling_eQVzz/h_MHz": {"HSE06": -6.48, "DD-PBE0": -6.34, "r²SCAN": -6.1, "PBEsol": -6.06, "PBEsol on the mesh": -5.99}, "η_in_HSE06": 0.52}, {"nucleus": "⁹Be", "count": 1, "role": "the defect's own", "place_Å": "-0.74 0.43 -1.17", "from_the_nearest_atom_with_the_most_spin_Å": 2.9, "neighbours": "4 C at 1.88 to 1.96 Å", "spin_on_each_atom": {"HSE06": -0.006, "DD-PBE0": -0.005, "r²SCAN": -0.006, "PBEsol": -0.004, "PBEsol on the mesh": -0.004}, "spin_in_its_sphere_in_HSE06": {"p": -0.003}, "isotropic_a_MHz": {"HSE06": 0.67, "DD-PBE0": 0.65, "r²SCAN": 0.54, "PBEsol": 0.45, "PBEsol on the mesh": 0.52}, "axial_b_MHz": {"HSE06": -0.43, "DD-PBE0": -0.41, "r²SCAN": -0.41, "PBEsol": -0.38, "PBEsol on the mesh": -0.38}, "principal_values_in_HSE06_MHz": [1.31, 0.9, -0.19], "axis_of_b_in_HSE06": "0.66 -0.38 0.65", "quadrupole_coupling_eQVzz/h_MHz": {"HSE06": 0.47, "DD-PBE0": 0.48, "r²SCAN": 0.47, "PBEsol": 0.49, "PBEsol on the mesh": 0.47}, "η_in_HSE06": 0.04}, {"nucleus": "¹³C", "count": 1, "place_Å": "-0.83 0.48 0.79", "from_the_nearest_atom_with_the_most_spin_Å": 1.85, "neighbours": "2 Si at 1.83 Å, 1 V at 1.85 Å and 1 Be at 1.96 Å", "spin_on_each_atom": {"HSE06": -0.067, "DD-PBE0": -0.056, "r²SCAN": -0.065, "PBEsol": -0.04, "PBEsol on the mesh": -0.041}, "spin_in_its_sphere_in_HSE06": {"s": -0.005, "p": -0.046}, "isotropic_a_MHz": {"HSE06": -24.8, "DD-PBE0": -21.2, "r²SCAN": -25.6, "PBEsol": -17.5, "PBEsol on the mesh": -17.4}, "core's_part_of_a_in_HSE06_MHz": 9.3, "axial_b_MHz": {"HSE06": -3.25, "DD-PBE0": -2.89, "r²SCAN": -3.71, "PBEsol": -2.36, "PBEsol on the mesh": -2.45}, "principal_values_in_HSE06_MHz": [-31.3, -21.6, -21.4], "axis_of_b_in_HSE06": "0.34 -0.20 0.92"}, {"nucleus": "²⁹Si", "count": 2, "place_Å": "0.80 -2.24 -1.17", "from_the_nearest_atom_with_the_most_spin_Å": 2.96, "neighbours": "4 C at 1.85 to 1.89 Å", "spin_on_each_atom": {"HSE06": 0.007, "DD-PBE0": 0.007, "r²SCAN": 0.008, "PBEsol": 0.009, "PBEsol on the mesh": 0.009}, "spin_in_its_sphere_in_HSE06": {"s": 0.003, "p": 0.004}, "isotropic_a_MHz": {"HSE06": -26.8, "DD-PBE0": -28.8, "r²SCAN": -31.1, "PBEsol": -33.5, "PBEsol on the mesh": -32.2}, "axial_b_MHz": {"HSE06": -1.52, "DD-PBE0": -1.51, "r²SCAN": -1.49, "PBEsol": -1.43, "PBEsol on the mesh": -1.52}, "principal_values_in_HSE06_MHz": [-29.8, -25.5, -25.0], "axis_of_b_in_HSE06": "0.07 0.12 0.99"}, {"nucleus": "²⁹Si", "count": 2, "place_Å": "-0.73 -1.34 3.88", "from_the_nearest_atom_with_the_most_spin_Å": 3.21, "neighbours": "4 C at 1.87 to 1.91 Å", "spin_on_each_atom": {"HSE06": 0.008, "DD-PBE0": 0.009, "r²SCAN": 0.011, "PBEsol": 0.013, "PBEsol on the mesh": 0.013}, "spin_in_its_sphere_in_HSE06": {"s": 0.003, "p": 0.004}, "isotropic_a_MHz": {"HSE06": -24.9, "DD-PBE0": -27.3, "r²SCAN": -30.2, "PBEsol": -32.5, "PBEsol on the mesh": -33.9}, "axial_b_MHz": {"HSE06": -1.43, "DD-PBE0": -1.45, "r²SCAN": -1.51, "PBEsol": -1.48, "PBEsol on the mesh": -1.49}, "principal_values_in_HSE06_MHz": [-27.8, -23.6, -23.4], "axis_of_b_in_HSE06": "0.87 0.35 -0.35"}, {"nucleus": "¹³C", "count": 1, "place_Å": "0.79 -0.45 3.26", "from_the_nearest_atom_with_the_most_spin_Å": 2.09, "neighbours": "3 Si at 1.86 to 1.87 Å and 1 V at 2.09 Å", "spin_on_each_atom": {"HSE06": -0.001, "DD-PBE0": 0.004, "r²SCAN": 0.006, "PBEsol": 0.011, "PBEsol on the mesh": 0.012}, "spin_in_its_sphere_in_HSE06": {"s": -0.003, "p": -0.012}, "isotropic_a_MHz": {"HSE06": -20.4, "DD-PBE0": -18.6, "r²SCAN": -15.6, "PBEsol": -17.0, "PBEsol on the mesh": -17.2}, "core's_part_of_a_in_HSE06_MHz": 1.93, "axial_b_MHz": {"HSE06": -0.87, "DD-PBE0": -0.95, "r²SCAN": -1.04, "PBEsol": -1.05, "PBEsol on the mesh": -1.06}, "principal_values_in_HSE06_MHz": [-22.2, -20.3, -18.8]}, {"nucleus": "²⁹Si", "count": 2, "place_Å": "2.34 -3.14 1.37", "from_the_nearest_atom_with_the_most_spin_Å": 3.15, "neighbours": "4 C at 1.85 to 1.89 Å", "spin_on_each_atom": {"HSE06": 0.006, "DD-PBE0": 0.007, "r²SCAN": 0.008, "PBEsol": 0.008, "PBEsol on the mesh": 0.008}, "spin_in_its_sphere_in_HSE06": {"s": 0.002, "p": 0.003}, "isotropic_a_MHz": {"HSE06": -19.0, "DD-PBE0": -20.3, "r²SCAN": -23.1, "PBEsol": -23.9, "PBEsol on the mesh": -20.2}, "axial_b_MHz": {"HSE06": -1.26, "DD-PBE0": -1.29, "r²SCAN": -1.38, "PBEsol": -1.33, "PBEsol on the mesh": -1.32}, "principal_values_in_HSE06_MHz": [-21.5, -18.0, -17.5], "axis_of_b_in_HSE06": "0.89 -0.44 0.12"}, {"nucleus": "¹³C", "count": 2, "place_Å": "0.80 -2.36 0.70", "from_the_nearest_atom_with_the_most_spin_Å": 1.98, "neighbours": "3 Si at 1.85 to 1.88 Å and 1 V at 1.98 Å", "spin_on_each_atom": {"HSE06": -0.009, "DD-PBE0": -0.004, "r²SCAN": -0.004, "PBEsol": 0.004, "PBEsol on the mesh": 0.004}, "spin_in_its_sphere_in_HSE06": {"s": -0.003, "p": -0.015}, "isotropic_a_MHz": {"HSE06": -15.7, "DD-PBE0": -14.0, "r²SCAN": -12.8, "PBEsol": -12.0, "PBEsol on the mesh": -12.4}, "core's_part_of_a_in_HSE06_MHz": 2.81, "axial_b_MHz": {"HSE06": 1.13, "DD-PBE0": 1.06, "r²SCAN": 1.05, "PBEsol": 1.06, "PBEsol on the mesh": 1.14}, "principal_values_in_HSE06_MHz": [-17.1, -16.6, -13.5], "axis_of_b_in_HSE06": "0.18 -0.49 0.86"}], "agreement_between_methods": {"about": "Each is against HSE06. The overlap is 1 − Σ|s − s′|/Σ(|s| + |s′|) over all atoms, and is 1 where their spins are the same. The counts and the mean are over the shells above that have a principal value of 5 MHz or more in HSE06, and the mean is of the changes' sizes, in the principal value whose axis lies nearest to that of HSE06's largest.", "DD-PBE0": {"overlap_of_the_atoms'_spins": 0.96, "shells_with_the_same_sign_of_a": "7 of 7", "same_strongest_shell": true, "mean_change_in_the_largest_principal_value_percent": 8}, "r²SCAN": {"overlap_of_the_atoms'_spins": 0.96, "shells_with_the_same_sign_of_a": "7 of 7", "same_strongest_shell": true, "mean_change_in_the_largest_principal_value_percent": 18}, "PBEsol": {"overlap_of_the_atoms'_spins": 0.89, "shells_with_the_same_sign_of_a": "7 of 7", "same_strongest_shell": true, "mean_change_in_the_largest_principal_value_percent": 21}}, "host_crystal": {"space_group": "P6_3mc", "primitive_cell_Å": ["3.0779 0.0000 0.0000", "-1.5390 2.6655 0.0000", "0.0000 0.0000 10.0772"], "supercell_matrix": [[0, 4, 0], [2, -1, -1], [-5, -2, 0]], "nearest_image_Å": 12.3}, "run_times": ["a rough start in PBEsol or PBEsol+U, an HSE06 relaxation, and the couplings in HSE06 and then in the three other methods, and in PBEsol on a mesh, in VASP (160 atoms): 12,742 s on 16 vCPUs (Intel Xeon)."]}